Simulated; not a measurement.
{"case": "As in place of Ge or Si at the interface of PtSi(110) on Si₀.₅Ge₀.₅(111)", "method": "The results below are calculated by density functional theory, and not measured. Each follows the name of its functional. The learned potential PET-MAD relaxed 375 starting structures. From its lowest and displacements of the best, r²SCAN in our DFT code (PAW, 500 eV, Gaussian smearing of 0.1 eV) relaxed 32 to 0.02 eV/Å on a shifted 3×2 k-mesh, and gave the listed sites' values on 6×4. The slab has a dipole correction. Its two ends are held, at the distance that PET-MAD's relaxation or else the clean cell gave, unless r²SCAN's stress across it was over 0.3 GPa and so reset that. HSE06, also in our DFT code, ran on the whole cell at r²SCAN's structures. Its value is its difference from r²SCAN on 3×2, added to r²SCAN's. Taking that on 2×1 instead moves the energies and shifts that are given by up to 0.08 eV. For 4 of HSE06's sites our DFT code warned that a state with a gap or unpaired electrons might lie lower, which wasn't pursued. Band edges are the bulk crystal's in the same functional, placed in the cell by the potential at its atoms. For the lower density, only each region's lowest site, and any undistorted rival of a distorted one, were relaxed again by r²SCAN in a wider cell, with spin where they had it and values on 3×3. The meshes leave a change of under about 0.03 eV between the densities unresolved. A site has spin only where a moment is given. Nothing has spin–orbit coupling.", "check_against_measurements": "This method failed its check against measurements: r²SCAN missed 14 segregation and partition energies at silicides and germanides by 0.46 eV (root mean square), against 0.28 eV for guessing zero, though nearly all of those rest on one study each and about half weren't at equilibrium. Its shifts at the lowest site missed 22 measured changes in the effective barrier, mostly at unknown densities of dopant, by 0.26 eV, against 0.29 eV for guessing no change, and had the right sign for only 11 of the 15 that were 0.1 eV or more. No measurement tested the segregation energy from the semiconductor's interior, which site is lowest, the barriers themselves, or any value in HSE06 or at the lower density.", "numerical_checks": "In 24 cases at contacts, r²SCAN single points in VASP came within 0.08 eV of our DFT code's for one segregation energy each and any shift, and a finer k-mesh moved those by up to 0.04 eV. A longer search found no lower site for that energy but for a form of Se in Si that only a dense sheet can take. A slab thinner by a fifth moved four dopants' energies at one contact by up to 0.07 eV from the semiconductor's interior and 0.13 eV from the metal's.", "limits": "This is one ordered interface at 0 K, with one dopant atom in each cell. It has no steps, dislocations, vacancies, clusters or second phases, which can dominate a real sample, and nothing tests whether so much of the dopant would dissolve.", "interface": "Calculated figures here are r²SCAN's, unless another method is named. PtSi (MnP type, space group Pnma, with a = 5.61, b = 3.61 and c = 5.95 Å before straining) is laid with its (110) face on Si₀.₅Ge₀.₅(111), and its [0 0 1] direction along the semiconductor's [0 1 −1]. The semiconductor has r²SCAN's own lattice, and the contact is strained to fit it, by −1.0% along that direction and +1.8% across it. This orientation was picked because it fits a small cell, and needn't be the one in which a real film grows. The SiGe is an ordered stand-in for the random alloy, in which every atom has two Si and two Ge neighbours. The Si₀.₅Ge₀.₅ ends in a plane of 3 Ge and 3 Si. The next plane has 3 Si, and the one over it 2 Pt and 1 Si. At the interface, 3 Si lie off the contact's own sites, and are counted with it. The bonds from the semiconductor to the contact, up to 1.2 times the sum of the covalent radii, are 2 Ge–Si of 2.42 to 2.43 Å, 2 Si–Si of 2.32 to 2.33 Å, 1 Si–Pt of 2.40 Å and 1 Ge–Pt of 2.54 Å. The slab has 30 Å of the semiconductor under 16 Å of the contact. The contact's far face is held on the strained crystal's sites, and is bare. Hydrogen closes every bond of the semiconductor's far face. In r²SCAN the Fermi level lies in or close to the valence band, so carriers bend the bands, by 0.10 eV between a depth of 8 Å and where the barrier is read. The learned potential PET-MAD searched over where each crystal ends and how the two lie, with single atoms of Pt and Si added or removed, and r²SCAN relaxed 10 of its lowest structures. The lowest of those was taken. Short anneals with that potential then found no lower arrangement of the same atoms. The search may have missed a lower structure, and kept only abrupt ones, so any mixing or further reaction of the two crystals is left out. The structure wasn't compared with a measured one.", "definitions": "The segregation energy is that of the cell with As on the lowest site found at the interface, less that with it on the lowest found in one side's interior, both in place of Ge or Si. It is negative where the dopant prefers the interface, which reaches from about 4.7 Å under the boundary to 3.7 Å over it. The boundary is the height at which Si₀.₅Ge₀.₅, below, meets PtSi. The energies in sites count from that lowest site at the interface. Every cell is neutral and has one dopant, so in an interior too the dopants form a sheet. Its carriers can pass to the other side, 1 to 2 nm away, so that reference isn't a bulk crystal's at a set Fermi level. The shift is the doped cell's barrier for electrons less the clean cell's, from the electrostatic potential at the deep atoms of each side, so that it includes any band bending in the first 1 to 2 nm. The barrier for holes changes by as much the other way. A barrier lies between the Fermi level and a band edge of bulk Si₀.₅Ge₀.₅, and is negative where the Fermi level is in that band. As was also tried in place of Pt or as an interstitial, with DFT only where the potential put that near the lowest. Sites that replace different atoms are compared at the chemical potentials that the crystals Si, Ge and PtSi set.", "warnings": ["Some of these results are doubtful; see the notes after them."], "dopant_density_in_1e14_per_cm2": 1.25, "segregation_energy_eV": {"from the interior of Si₀.₅Ge₀.₅": {"r2SCAN": -0.88, "HSE06": -0.93}, "from the interior of PtSi": {"r2SCAN": -1.66, "HSE06": -1.75}}, "electron_barrier_shift_eV": {"r2SCAN": -0.01, "HSE06": -0.07}, "lowest_site_at_the_interface": {"relaxed_in": "r2SCAN", "place": "the first atomic layer of PtSi", "sort": "in place of Si", "height_over_the_boundary_A": 0.8, "neighbours": "4 Si at 2.36 to 2.43 Å", "replaces_atom": 143}, "partition_energy_eV": {"inside PtSi less inside Si₀.₅Ge₀.₅": {"r2SCAN": 0.78, "HSE06": 0.82}}, "barriers_eV": {"r2SCAN": {"clean": {"for electrons": 0.67, "for holes": -0.08}, "doped": {"for electrons": 0.66, "for holes": -0.07}}, "HSE06": {"clean": {"for electrons": 0.99, "for holes": -0.07}, "doped": {"for electrons": 0.92, "for holes": 0.0}}}, "at_a_lower_density_in_r2SCAN": {"dopant_density_in_1e14_per_cm2": 0.63, "segregation_energy_eV": {"from the interior of Si₀.₅Ge₀.₅": -0.66, "from the interior of PtSi": -1.7}, "electron_barrier_shift_eV": 0.0, "neighbours_at_the_interface": "4 Si at 2.35 to 2.43 Å"}, "sites": [{"relaxed_in": "r2SCAN", "place": "the interior of Si₀.₅Ge₀.₅", "sort": "in place of Ge", "height_over_the_boundary_A": -14.0, "neighbours": "2 Si at 2.43 to 2.44 Å and 2 Ge at 2.50 Å", "replaces_atom": 72, "counts_as_the_interface": false, "energy_eV": {"r2SCAN": 0.88, "HSE06": 0.93}, "raises_the_upper_ends_levels_against_the_lowers_by_eV": {"r2SCAN": 0.73}}, {"relaxed_in": "r2SCAN", "place": "the interior of Si₀.₅Ge₀.₅", "sort": "in place of Si", "height_over_the_boundary_A": -13.9, "neighbours": "2 Si at 2.43 to 2.44 Å and 2 Ge at 2.49 Å", "replaces_atom": 74, "counts_as_the_interface": false, "energy_eV": {"r2SCAN": 0.93}, "raises_the_upper_ends_levels_against_the_lowers_by_eV": {"r2SCAN": 0.76}}, {"relaxed_in": "r2SCAN", "place": "the sixth atomic layer of Si₀.₅Ge₀.₅", "sort": "in place of Ge", "height_over_the_boundary_A": -8.3, "neighbours": "2 Si at 2.42 to 2.43 Å and 2 Ge at 2.48 to 2.49 Å", "replaces_atom": 61, "counts_as_the_interface": false, "energy_eV": {"r2SCAN": 0.65}, "raises_the_upper_ends_levels_against_the_lowers_by_eV": {"r2SCAN": 0.7}}, {"relaxed_in": "r2SCAN", "place": "the third atomic layer of Si₀.₅Ge₀.₅", "sort": "in place of Ge", "height_over_the_boundary_A": -4.5, "neighbours": "2 Si at 2.40 to 2.42 Å and 2 Ge at 2.42 to 2.48 Å", "replaces_atom": 112, "counts_as_the_interface": true, "energy_eV": {"r2SCAN": 0.33, "HSE06": 0.29}, "electron_barrier_shift_eV": {"r2SCAN": -0.52, "HSE06": -0.7}}, {"relaxed_in": "r2SCAN", "place": "the first atomic layer of Si₀.₅Ge₀.₅", "sort": "in place of Si", "height_over_the_boundary_A": -1.3, "neighbours": "2 Si at 2.39 to 2.42 Å and 2 Ge at 2.46 to 2.50 Å", "replaces_atom": 126, "counts_as_the_interface": true, "energy_eV": {"r2SCAN": 0.02}, "electron_barrier_shift_eV": {"r2SCAN": -0.13}}, {"relaxed_in": "r2SCAN", "place": "the first atomic layer of Si₀.₅Ge₀.₅", "sort": "in place of Ge", "height_over_the_boundary_A": -1.0, "neighbours": "2 Si at 2.40 to 2.43 Å, 1 Ge at 2.52 Å and 1 Pt at 2.59 Å", "replaces_atom": 124, "counts_as_the_interface": true, "energy_eV": {"r2SCAN": 0.0, "HSE06": -0.02}, "electron_barrier_shift_eV": {"r2SCAN": -0.07, "HSE06": -0.21}}, {"relaxed_in": "r2SCAN", "place": "the first atomic layer of PtSi", "sort": "in place of Si", "height_over_the_boundary_A": 0.8, "neighbours": "3 Si at 2.36 to 2.43 Å and 1 Pt at 2.53 Å", "replaces_atom": 131, "counts_as_the_interface": true, "energy_eV": {"r2SCAN": 0.02}, "electron_barrier_shift_eV": {"r2SCAN": -0.01}}, {"relaxed_in": "r2SCAN", "place": "the first atomic layer of PtSi", "sort": "in place of Si", "height_over_the_boundary_A": 0.8, "neighbours": "4 Si at 2.36 to 2.43 Å", "replaces_atom": 143, "counts_as_the_interface": true, "energy_eV": {"r2SCAN": 0.0, "HSE06": 0.0}, "electron_barrier_shift_eV": {"r2SCAN": -0.01, "HSE06": -0.07}}, {"relaxed_in": "r2SCAN", "place": "the interior of PtSi", "sort": "in place of Si", "height_over_the_boundary_A": 9.5, "neighbours": "6 Pt at 2.52 to 2.80 Å", "replaces_atom": 166, "counts_as_the_interface": false, "energy_eV": {"r2SCAN": 1.71}}, {"relaxed_in": "r2SCAN", "place": "the interior of PtSi", "sort": "in place of Si", "height_over_the_boundary_A": 9.9, "neighbours": "6 Pt at 2.52 to 2.84 Å", "replaces_atom": 194, "counts_as_the_interface": false, "energy_eV": {"r2SCAN": 1.66, "HSE06": 1.75}}], "change_in_an_electrons_potential_energy": {"about": "In r²SCAN, with the dopant on that lowest site: the median over the other atoms in slices of 4 Å, against the deep atoms of Si₀.₅Ge₀.₅.", "height_over_the_boundary_A": [-30, -26, -22, -18, -14, -10, -6, -2, 2, 6, 10, 14, 16], "eV": [0.0, 0.0, 0.0, 0.0, -0.01, -0.02, -0.04, -0.08, -0.02, 0.0, 0.0, 0.01, 0.01]}, "structures": {"about": "Cartesian positions in Å, both relaxed in r²SCAN. The doped one has the lowest site at the interface, and began from PET-MAD's relaxed structure. Atoms count from 1.", "cell": [[0.0, 6.7959, 0.0], [-11.7709, 0.0, 0.0], [0.0, 0.0, 61.7475]], "boundary_z": 38.76, "held_atoms": [1, 2, 3, 4, 13, 14, 15, 16, 25, 26, 27, 28, 37, 38, 39, 40, 41, 42, 176, 177, 178, 179, 180, 181, 182, 206, 207, 208, 209, 210, 211, 212], "clean": ["Si -7.854 4.576 8.062", "Ge -5.893 3.409 8.769", "Ge -5.893 1.084 8.037", "Si -7.854 6.786 8.863", "Si -7.854 0.024 11.219", "Ge -5.892 5.671 11.993", "Ge -5.892 3.356 11.210", "Si -7.854 2.242 12.037", "Si -7.854 2.278 14.404", "Ge -5.892 1.140 15.196", "Ge -5.892 5.618 14.432", "Si -7.854 4.494 15.240", "Si -3.931 4.576 8.062", "Ge -1.969 3.409 8.769", "Ge -1.969 1.083 8.037", "Si -3.931 6.786 8.863", "Si -3.931 0.023 11.219", "Ge -1.969 5.671 11.993", "Ge -1.969 3.355 11.210", "Si -3.930 2.242 12.037", "Si -3.930 2.278 14.404", "Ge -1.968 1.140 15.195", "Ge -1.968 5.618 14.432", "Si -3.930 4.493 15.240", "Si -0.007 4.576 8.062", "Ge -9.816 3.409 8.769", "Ge -9.816 1.084 8.037", "Si -0.007 6.786 8.863", "Si -0.007 0.023 11.219", "Ge -9.816 5.671 11.993", "Ge -9.816 3.356 11.210", "Si -0.007 2.242 12.037", "Si -0.007 2.278 14.404", "Ge -9.816 1.140 15.196", "Ge -9.816 5.619 14.432", "Si -0.007 4.494 15.240", "H -7.854 4.641 6.569", "H -5.893 1.019 6.500", "H -3.931 4.641 6.569", "H -1.969 1.018 6.500", "H -0.007 4.641 6.569", "H -9.816 1.019 6.500", "Si -7.854 4.532 17.609", "Ge -5.892 3.398 18.405", "Ge -5.892 1.085 17.635", "Si -7.854 6.752 18.439", "Si -7.854 -0.005 20.809", "Ge -5.891 5.659 21.606", "Ge -5.892 3.343 20.844", "Si -7.854 2.213 21.645", "Si -7.854 2.254 24.016", "Ge -5.893 1.121 24.814", "Ge -5.891 5.604 24.044", "Si -7.854 4.477 24.842", "Si -7.853 4.523 27.211", "Ge -5.899 3.386 28.009", "Ge -5.894 1.068 27.252", "Si -7.849 6.736 28.068", "Si -7.845 -0.014 30.446", "Ge -5.898 5.631 31.263", "Ge -5.906 3.335 30.444", "Si -7.850 2.208 31.285", "Si -3.930 4.532 17.609", "Ge -1.968 3.398 18.405", "Ge -1.968 1.084 17.634", "Si -3.930 6.751 18.438", "Si -3.929 -0.006 20.808", "Ge -1.968 5.657 21.607", "Ge -1.968 3.342 20.843", "Si -3.930 2.211 21.644", "Si -3.929 2.250 24.014", "Ge -1.968 1.116 24.816", "Ge -1.967 5.600 24.045", "Si -3.930 4.470 24.843", "Si -3.931 4.507 27.212", "Ge -1.967 3.374 28.006", "Ge -1.969 1.056 27.255", "Si -3.938 6.723 28.051", "Si -3.944 6.757 30.421", "Ge -1.980 5.621 31.206", "Ge -1.966 3.311 30.440", "Si -3.949 2.193 31.212", "Si -0.006 4.532 17.608", "Ge -9.816 3.399 18.405", "Ge -9.816 1.085 17.635", "Si -0.007 6.751 18.438", "Si -0.007 -0.006 20.808", "Ge -9.816 5.660 21.607", "Ge -9.816 3.343 20.844", "Si -0.006 2.211 21.646", "Si -0.006 2.249 24.017", "Ge -9.814 1.121 24.821", "Ge -9.816 5.605 24.045", "Si -0.004 4.470 24.844", "Si -0.003 4.507 27.214", "Ge -9.806 3.387 28.016", "Ge -9.813 1.067 27.263", "Si -0.004 6.722 28.055", "Si -0.003 6.757 30.427", "Ge -9.801 5.650 31.246", "Ge -9.798 3.339 30.454", "Si -11.755 2.190 31.221", "Si -7.850 2.257 33.671", "Ge -5.890 1.097 34.445", "Ge -5.905 5.563 33.723", "Si -7.873 4.464 34.576", "Si -7.914 4.539 36.992", "Ge -5.956 3.350 37.745", "Ge -5.921 1.030 36.895", "Si -7.843 6.758 37.891", "Si -3.959 2.225 33.565", "Ge -1.970 1.114 34.252", "Ge -1.990 5.553 33.642", "Si -3.939 4.395 34.492", "Si -3.932 4.398 36.889", "Ge -1.902 3.322 37.628", "Ge -1.961 1.072 36.637", "Si -3.877 6.669 37.469", "Si -11.741 2.234 33.576", "Ge -9.799 1.128 34.488", "Ge -9.799 5.607 33.693", "Si -0.001 4.449 34.399", "Si -0.008 4.486 36.742", "Ge -9.905 3.436 37.810", "Ge -9.781 1.110 36.959", "Si -0.038 6.722 37.483", "Pt -7.755 0.448 40.244", "Pt -10.556 3.574 40.267", "Si -6.250 2.445 39.964", "Si -9.883 1.358 40.743", "Si -0.754 0.326 39.660", "Pt -11.280 6.346 41.619", "Pt -8.204 2.859 41.761", "Pt -7.699 5.222 43.199", "Pt -10.613 1.952 43.205", "Si -7.028 1.000 42.718", "Si -9.966 6.095 43.669", "Si -0.170 3.830 42.171", "Si -9.011 5.330 40.990", "Si -8.962 3.426 44.146", "Si -1.027 2.683 39.804", "Si -4.226 1.508 40.842", "Si -3.055 6.623 39.643", "Pt -5.420 6.186 41.921", "Pt -2.454 2.870 41.784", "Pt -1.792 5.309 43.193", "Pt -4.739 1.972 43.246", "Si -1.153 0.999 42.650", "Si -4.054 6.104 43.799", "Si -5.930 3.814 42.037", "Si -3.398 5.009 41.252", "Si -3.075 3.454 44.205", "Pt -11.274 4.296 44.752", "Pt -8.361 0.800 44.724", "Pt -7.684 3.235 46.229", "Pt -10.638 6.717 46.215", "Si -7.031 5.805 45.659", "Si -9.972 4.111 46.779", "Si -0.159 1.723 45.207", "Pt -11.282 2.304 47.784", "Pt -8.352 5.669 47.686", "Pt -7.688 1.251 49.242", "Pt -10.631 4.773 49.236", "Si -7.029 3.868 48.692", "Si -9.972 2.131 49.801", "Si -0.178 6.551 48.251", "Si -9.008 1.433 47.203", "Pt -11.297 0.341 50.817", "Pt -8.349 3.678 50.706", "Pt -7.732 6.082 52.184", "Pt -10.649 2.753 52.195", "Si -7.046 1.884 51.743", "Si -10.035 0.145 52.968", "Si -0.156 4.613 51.324", "Si -9.042 6.282 50.208", "Pt -11.305 5.133 53.736", "Pt -8.362 1.652 53.694", "Pt -7.699 4.046 55.206", "Pt -10.642 0.730 55.248", "Si -7.050 6.643 54.684", "Si -0.183 2.535 54.258", "Si -9.011 4.249 53.172", "Pt -5.366 4.285 44.810", "Pt -2.452 0.822 44.763", "Pt -1.763 3.233 46.230", "Pt -4.768 6.756 46.216", "Si -1.122 5.810 45.688", "Si -4.068 4.094 46.810", "Si -6.085 1.747 45.236", "Pt -5.401 2.305 47.809", "Pt -2.479 5.678 47.696", "Pt -1.798 1.253 49.238", "Pt -4.749 4.767 49.237", "Si -1.133 3.873 48.690", "Si -4.081 2.125 49.811", "Si -6.065 6.549 48.261", "Si -3.110 1.440 47.202", "Pt -5.411 0.345 50.816", "Pt -2.456 3.672 50.703", "Pt -1.849 6.078 52.180", "Pt -4.766 2.759 52.197", "Si -1.157 1.880 51.747", "Si -4.148 0.144 52.966", "Si -6.045 4.616 51.324", "Si -3.156 6.281 50.203", "Pt -5.419 5.133 53.736", "Pt -2.477 1.652 53.694", "Pt -1.814 4.046 55.206", "Pt -4.756 0.730 55.248", "Si -1.165 6.643 54.684", "Si -6.068 2.535 54.258", "Si -3.125 4.249 53.172"], "doped": ["Si -7.854 4.576 8.042", "Ge -5.893 3.409 8.748", "Ge -5.892 1.084 8.017", "Si -7.854 6.786 8.842", "Si -7.850 0.026 11.198", "Ge -5.888 5.673 11.971", "Ge -5.888 3.358 11.189", "Si -7.849 2.245 12.015", "Si -7.846 2.282 14.381", "Ge -5.884 1.144 15.172", "Ge -5.884 5.622 14.409", "Si -7.845 4.498 15.217", "Si -3.931 4.576 8.041", "Ge -1.969 3.409 8.748", "Ge -1.969 1.083 8.017", "Si -3.931 6.786 8.842", "Si -3.927 0.025 11.198", "Ge -1.964 5.673 11.971", "Ge -1.964 3.358 11.189", "Si -3.926 2.244 12.015", "Si -3.923 2.282 14.381", "Ge -1.960 1.144 15.172", "Ge -1.961 5.622 14.409", "Si -3.922 4.498 15.216", "Si -0.007 4.576 8.041", "Ge -9.816 3.409 8.748", "Ge -9.816 1.084 8.017", "Si -0.007 6.786 8.842", "Si -0.003 0.025 11.198", "Ge -9.812 5.673 11.971", "Ge -9.812 3.358 11.189", "Si -0.002 2.244 12.015", "Si 0.001 2.282 14.381", "Ge -9.808 1.144 15.172", "Ge -9.808 5.622 14.409", "Si 0.002 4.498 15.216", "H -7.854 4.641 6.548", "H -5.893 1.019 6.480", "H -3.931 4.641 6.548", "H -1.969 1.018 6.479", "H -0.007 4.641 6.548", "H -9.816 1.019 6.480", "Si -7.842 4.538 17.585", "Ge -5.880 3.404 18.380", "Ge -5.880 1.090 17.611", "Si -7.841 6.758 18.414", "Si -7.838 0.003 20.783", "Ge -5.875 5.666 21.579", "Ge -5.876 3.350 20.818", "Si -7.838 2.221 21.619", "Si -7.835 2.263 23.989", "Ge -5.873 1.130 24.786", "Ge -5.871 5.613 24.016", "Si -7.834 4.487 24.815", "Si -7.830 4.534 27.182", "Ge -5.876 3.397 27.979", "Ge -5.871 1.078 27.223", "Si -7.825 6.747 28.039", "Si -7.819 -0.001 30.418", "Ge -5.872 5.643 31.232", "Ge -5.880 3.347 30.413", "Si -7.820 2.220 31.261", "Si -3.918 4.537 17.584", "Ge -1.956 3.404 18.380", "Ge -1.956 1.090 17.610", "Si -3.917 6.757 18.413", "Si -3.914 0.001 20.782", "Ge -1.952 5.664 21.580", "Ge -1.952 3.349 20.818", "Si -3.913 2.219 21.618", "Si -3.910 2.258 23.987", "Ge -1.948 1.125 24.788", "Ge -1.948 5.608 24.018", "Si -3.910 4.479 24.815", "Si -3.908 4.518 27.183", "Ge -1.943 3.384 27.976", "Ge -1.946 1.065 27.227", "Si -3.914 6.733 28.021", "Si -3.918 6.768 30.391", "Ge -1.953 5.632 31.172", "Ge -1.938 3.321 30.409", "Si -3.923 2.205 31.178", "Si 0.005 4.538 17.584", "Ge -9.804 3.405 18.380", "Ge -9.804 1.090 17.611", "Si 0.006 6.758 18.413", "Si 0.009 0.002 20.782", "Ge -9.800 5.667 21.580", "Ge -9.800 3.351 20.819", "Si 0.010 2.219 21.620", "Si 0.014 2.258 23.990", "Ge -9.794 1.130 24.793", "Ge -9.796 5.614 24.018", "Si 0.016 4.479 24.817", "Si 0.021 4.517 27.186", "Ge -9.781 3.398 27.988", "Ge -9.789 1.077 27.235", "Si 0.021 6.732 28.027", "Si 0.026 6.768 30.397", "Ge -9.772 5.662 31.218", "Ge -9.768 3.351 30.426", "Si -11.725 2.203 31.188", "Si -7.818 2.271 33.648", "Ge -5.856 1.105 34.420", "Ge -5.880 5.574 33.691", "Si -7.842 4.477 34.559", "Si -7.884 4.551 36.976", "Ge -5.923 3.362 37.736", "Ge -5.897 1.046 36.877", "Si -7.818 6.770 37.879", "Si -3.931 2.236 33.530", "Ge -1.938 1.128 34.202", "Ge -1.958 5.563 33.607", "Si -3.911 4.408 34.452", "Si -3.904 4.391 36.846", "Ge -1.867 3.345 37.593", "Ge -1.909 1.103 36.585", "Si -3.828 6.678 37.363", "Si -11.705 2.248 33.542", "Ge -9.767 1.142 34.462", "Ge -9.765 5.620 33.666", "Si 0.032 4.461 34.367", "Si 0.034 4.495 36.708", "Ge -9.876 3.458 37.812", "Ge -9.742 1.139 36.934", "Si -0.001 6.736 37.430", "Pt -7.745 0.469 40.227", "Pt -10.559 3.595 40.266", "Si -6.211 2.437 39.952", "Si -9.876 1.375 40.740", "Si -0.670 0.378 39.612", "Pt -11.286 6.370 41.575", "Pt -8.244 2.841 41.805", "Pt -7.706 5.239 43.161", "Pt -10.642 1.890 43.284", "Si -7.048 0.978 42.730", "Si -9.974 6.106 43.638", "Si -0.156 3.782 42.189", "Si -9.021 5.351 40.974", "Si -8.977 3.428 44.124", "Si -1.020 2.712 39.780", "Si -4.229 1.457 40.856", "As -2.991 6.592 39.591", "Pt -5.403 6.177 41.932", "Pt -2.460 2.839 41.742", "Pt -1.791 5.307 43.135", "Pt -4.736 1.949 43.263", "Si -1.173 0.986 42.658", "Si -4.041 6.116 43.810", "Si -5.964 3.787 42.022", "Si -3.415 4.993 41.268", "Si -3.076 3.454 44.174", "Pt -11.282 4.325 44.699", "Pt -8.365 0.756 44.764", "Pt -7.688 3.254 46.180", "Pt -10.641 6.680 46.274", "Si -7.032 5.784 45.690", "Si -9.977 4.128 46.748", "Si -0.181 1.693 45.257", "Pt -11.288 2.331 47.742", "Pt -8.353 5.640 47.728", "Pt -7.691 1.279 49.203", "Pt -10.630 4.746 49.276", "Si -7.030 3.855 48.706", "Si -9.979 2.144 49.780", "Si -0.183 6.531 48.286", "Si -9.012 1.448 47.180", "Pt -11.302 0.354 50.789", "Pt -8.346 3.662 50.728", "Pt -7.735 6.088 52.176", "Pt -10.649 2.742 52.204", "Si -7.046 1.873 51.746", "Si -10.040 0.151 52.961", "Si -0.160 4.606 51.341", "Si -9.039 6.298 50.199", "Pt -11.305 5.133 53.736", "Pt -8.362 1.652 53.694", "Pt -7.699 4.046 55.206", "Pt -10.642 0.730 55.248", "Si -7.050 6.643 54.684", "Si -0.183 2.535 54.258", "Si -9.011 4.249 53.172", "Pt -5.368 4.304 44.771", "Pt -2.461 0.808 44.800", "Pt -1.769 3.267 46.197", "Pt -4.769 6.732 46.262", "Si -1.126 5.801 45.699", "Si -4.078 4.114 46.785", "Si -6.089 1.726 45.243", "Pt -5.405 2.329 47.767", "Pt -2.479 5.657 47.728", "Pt -1.802 1.271 49.206", "Pt -4.751 4.749 49.267", "Si -1.132 3.865 48.704", "Si -4.090 2.141 49.792", "Si -6.073 6.536 48.288", "Si -3.118 1.462 47.190", "Pt -5.418 0.359 50.786", "Pt -2.455 3.659 50.720", "Pt -1.851 6.085 52.169", "Pt -4.767 2.749 52.202", "Si -1.156 1.873 51.749", "Si -4.153 0.149 52.959", "Si -6.049 4.612 51.339", "Si -3.157 6.291 50.195", "Pt -5.419 5.133 53.736", "Pt -2.477 1.652 53.694", "Pt -1.814 4.046 55.206", "Pt -4.756 0.730 55.248", "Si -1.165 6.643 54.684", "Si -6.068 2.535 54.258", "Si -3.125 4.249 53.172"]}, "notes_on_the_results": {"warnings": ["In r²SCAN a site in the first atomic layer of Si₀.₅Ge₀.₅ is only 0.02 eV over the interface's lowest and gives a shift of −0.13 eV, so the shift hangs on which is taken.", "In r²SCAN the Fermi level of the clean and doped cells lies at or past a band edge of Si₀.₅Ge₀.₅. Carriers then limit the shift, which depends on the method's gap and the slab's thickness.", "In HSE06 the Fermi level of the clean and doped cells lies at or past a band edge of Si₀.₅Ge₀.₅. Carriers then limit the shift, which depends on the method's gap and the slab's thickness.", "In r²SCAN a site about halfway to the interior of Si₀.₅Ge₀.₅ differs from the like site there by −0.23 eV, so that reference depends on its depth or its neighbours.", "In r²SCAN the segregation energy from Si₀.₅Ge₀.₅ changes by +0.22 eV at the lower density, so the main value isn't a lone dopant's."]}, "run_times": ["r²SCAN relaxation in our DFT code, 33 runs (212 atoms): 419 to 852 s each on 16 vCPUs (AMD EPYC).", "search of the dopant's sites with the learned potential PET-MAD (212 atoms): 1,055 s on 16 vCPUs (AMD EPYC).", "r²SCAN single point in our DFT code, 19 runs (2 to 212 atoms): 5 to 1,034 s each on 16 vCPUs (AMD EPYC).", "r²SCAN single point in our DFT code, 11 runs (212 atoms): 248 to 405 s each on 32 vCPUs (AMD EPYC).", "HSE06 single point in our DFT code, 6 runs (212 atoms): 279 to 753 s each on 60 vCPUs (AMD EPYC, Intel Xeon).", "HSE06 single point in our DFT code, 6 runs (212 atoms): 110 to 161 s each on 32 vCPUs (AMD EPYC).", "HSE06 single point in our DFT code, 2 runs (2 atoms): 6 to 7 s each on 16 vCPUs (AMD EPYC).", "r²SCAN relaxation in our DFT code, 4 runs (424 atoms): 527 to 657 s each on 32 vCPUs (AMD EPYC).", "r²SCAN single point in our DFT code, 4 runs (424 atoms): 284 to 576 s each on 60 vCPUs (AMD EPYC, Intel Xeon).", "r²SCAN band edges of a bulk crystal in our DFT code, 2 runs (4 atoms): 8 to 9 s each on 16 vCPUs (AMD EPYC).", "HSE06 band edges of a bulk crystal in our DFT code (4 atoms): 20 s on 16 vCPUs (AMD EPYC)."]}